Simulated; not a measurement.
{"formula": "Ni2PdAs", "space_group": "Cmcm", "property": "optical response and colour of a metal", "method": {"name": "r²SCAN", "program": "dft", "known_error": "In our tests on 21 metals, its reflectance near 633 nm missed the measured one by 4 percentage points in the median, but by 19 to 28 in copper, TiN and AuAl₂, and in an earlier test by 38 in VN."}, "notes": ["The spectrum is that of independent particles, without local fields or spin–orbit coupling. The free electrons' damping isn't calculated, but taken as 0.1 eV. The transitions between bands are smeared by 0.1 eV, and their lifetimes, which would smooth peaks and dips, are left out.", "A reflectance is a flat surface's at normal incidence, and the colour is that of its mirror reflection in daylight. They and ε are means over polarisations. The film is free-standing and has that mean ε, and the sunlight is AM1.5G. The sphere is far smaller than the wavelength, and a value for a range is a mean over photon energy.", "The lowest plasmon is taken as the first energy at which ε₁ rises through zero with an ε₂ under 2, or under 5 if that zero is sharp. The strongest peak of energy loss can lie far higher. Over 8 eV ε₁ often grazes zero, so the plasmon can be many eV wide, and another zero could have counted. Its energy hasn't been tested against measurement."], "structure": {"cell": {"a": 3.592, "b": 8.679, "c": 6.621}, "sites": [["Ni", "8f", 0, 0.1396, 0.0529], ["Pd", "4c", 0, 0.4441, 0.25], ["As", "4c", 0, 0.7291, 0.25]], "relaxed_in": "r²SCAN", "starting_structure": "a calculated one from the Alexandria database"}, "values": {"unscreened_plasma_energy_of_free_electrons_eV": 4.32, "least_unscreened_plasma_energy_over_polarisations_eV": 3.64, "polarisation_of_plasmon_and_onset": "along b", "lowest_plasmon_eV": 19.07, "interband_onset_eV": null, "reflectance_percent": {"450 nm": 45, "550 nm": 51, "633 nm": 55, "650 nm": 56}, "permittivity_at_633_nm": {"ε1": -3.9, "ε2": 16}, "interband_ε2": {"0.5 eV": 49, "0.75 eV": 47, "1 eV": 36, "1.25 eV": 30, "1.5 eV": 25, "2 eV": 16, "3 eV": 12, "5 eV": 6.4}, "plasmonic_quality_−ε1/ε2_at_633_nm": 0.24, "colour_CIELAB": {"L*": 77, "a*": 2, "b*": 6, "C*": 6}, "sunlight_absorbed_by_an_opaque_piece_percent": 41, "daylight_through_a_10_nm_film_percent": 30, "width_of_hyperbolic_range_eV": 0.0, "absorption_of_a_small_sphere_in_water_um2_per_um3": {"400 to 700 nm": 19, "700 to 1350 nm": 5.4}, "mean_interband_ε2_from_800_to_2500_nm": 37}, "ground_state": {"method": "r²SCAN", "program": "dft", "energy_above_hull_meV_per_atom": 23, "magnetic_order": "none"}, "notes_on_the_results": {"notes": ["The free electrons' plasma energy is 4.32 eV (4.2 along a, 5.0 along b and 3.6 along c). The plasmon is given for light polarised along b, where the crystal conducts best. That polarisation's ε₁ first rises through zero at 2.05 eV, but with an ε₂ of 13 that is too damped to count as a plasmon. The lowest zero that is sharp, or has little loss, is the plasmon at 19.07 eV.", "For light polarised along b, the ε₂ of the transitions between bands is already over 1 at 0.3 eV, the lowest energy that is looked at, so no onset is given. A clear window, in which it stays under 1 just above the plasmon, is looked for only where the plasmon lies under 5 eV.", "At 633 nm, by axis, ε is −2.7 + 19i along a, −1.5 + 13i along b and −7.3 + 17i along c. Depending on the polarisation, it reflects 56% along a, 49% along b and 61% along c, a contrast of 12 points.", "The absorption of a small sphere of it in water has no strong, clear peak between 0.5 and 5 eV, but rises to 63 μm² per μm³ by 5 eV. The sphere's plasmon needs ε₁ near −3.5 and a small ε₂.", "From 2.05 eV to 2.84 eV, ε₁ is negative for one polarisation and positive for another, and that is the widest of several such stretches. But to count as hyperbolic it has to be larger in size than ε₂ in both, and no such range is 0.05 eV wide. Within that stretch it comes nearest at 2.20 eV, where ε is −3.2 + 17i along a, 0.63 + 14i along b and −4.6 + 12i along c."]}, "run_times": {"this_property": ["r²SCAN single point with independent-particle optics (8 atoms, 600 k-points, 300-point k-mesh for the optics, 135 bands, k·p interpolation between the k-points): 2.4 min on 4 vCPUs (AMD EPYC)."]}}